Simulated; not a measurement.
{"formula": "CsCrGeTe3", "space_group": "P2_1/m", "property": "orbital make-up of the electronic states", "method": {"name": "r²SCAN+rVV10, with Löwdin's projections of the states", "program": "our DFT code", "known_error": "In our tests on 61 crystals, our DFT code and VASP agreed within 0.05 eV on a centre and 1 point on a share nine times in ten, but another choice of orbitals often changes a share by 10 to 60% of itself, and typically moves a centre by 0.1 eV, or by 0.3 for an early metal's d and 0.7 for a metal's p."}, "notes": ["Our DFT code projects the states on free atoms' orbitals, made orthogonal by Löwdin's method, and our own script averages over energy, so counts and shares are approximate.", "A shell's centre is the mean energy of the middle 80% of its filled states, over all its element's atoms, and its marks are the means around their 10% and 90% points. Its count includes its share of the bonds, so a formally empty shell has one too.", "Energies are from the valence-band top, and states are counted down to −17 eV. A shell may have gaps between its marks, so its centre is a mean and needn't be a level. Weight in a distant band can pull a mark far out, and the centre too.", "The shares of the highest filled and the lowest empty state are means over any states that are degenerate with them. Those within 0.3 eV can differ, since a flatter band nearby can outweigh that state.", "The rest of the states lies in shells that aren't named, such as most elements' outer s, or in no orbital, as between the atoms. Most metals' empty p shells aren't projected on, so their neighbours' counts and shares take in part of that weight.", "The empty d shell of Cs isn't projected on, so the other atoms' shares take in part of that weight.", "These states are calculated without spin–orbit coupling, which would split Cs 5p and Te 5p.", "The remaining notes are on the crystal's structure and ground state.", "Without a U, the gap in r²SCAN+rVV10 of a compound with moments on an open d shell can be several times too narrow.", "With spin–orbit coupling a gap in r²SCAN+rVV10 is usually too narrow, so it needn't be nearer the real one than the gap without.", "r²SCAN+rVV10 can choose the wrong magnetic order, or give one to a crystal that really has none."], "caution": "The crystal's structure or ground state is in some doubt; see the notes after the results.", "structure": {"cell": {"a": 9.442, "b": 4.077, "c": 11.393, "beta": 113.97}, "sites": [["Cs", "2e", 0.2201, 0.25, 0.2659], ["Cr", "2e", 0.6307, 0.25, 0.1567], ["Ge", "2e", 0.1139, 0.25, 0.5477], ["Te", "2e", 0.1502, 0.25, 0.7913], ["Te", "2e", 0.5835, 0.25, 0.9052], ["Te", "2e", 0.6692, 0.25, 0.4156]], "relaxed_in": "r²SCAN+rVV10", "starting_structure": "a calculated one from the Open Quantum Materials Database"}, "values": {"filled_shells": {"Cs 5p": {"electrons_per_atom": 6.0, "centre_eV": -9.37, "lower_mark_eV": -9.8, "upper_mark_eV": -9.1}, "Cr 3d": {"electrons_per_atom": 4.8, "centre_eV": -2.16, "lower_mark_eV": -3.8, "upper_mark_eV": -1.2}, "Ge 4s": {"electrons_per_atom": 1.7, "centre_eV": -7.92, "lower_mark_eV": -12.2, "upper_mark_eV": -1.9}, "Ge 4p": {"electrons_per_atom": 2.4, "centre_eV": null, "lower_mark_eV": null, "upper_mark_eV": -1.3}, "Te 5s": {"electrons_per_atom": 1.8, "centre_eV": -11.05, "lower_mark_eV": -12.2, "upper_mark_eV": -7.8}, "Te 5p": {"electrons_per_atom": 4.5, "centre_eV": -2.53, "lower_mark_eV": -4.7, "upper_mark_eV": -0.9}}, "shares_within_0.3_eV_of_the_valence_band_top_percent": {"Te 5p": 75, "Ge 4p": 8, "Ge 4s": 7, "Cr 3d": 4, "Te 5s": 1, "the rest": 4}, "shares_within_0.3_eV_of_the_conduction_band_bottom_percent": {"Te 5p": 39, "Cr 3d": 34, "Ge 4p": 11, "Te 5s": 3, "Ge 4s": 3, "the rest": 9}, "shares_of_the_highest_filled_state_percent": {"Te 5p": 67, "Ge 4s": 13, "Ge 4p": 12, "Cr 3d": 3, "Te 5s": 1, "the rest": 4}, "shares_of_the_lowest_empty_state_percent": {"Cr 3d": 41, "Te 5p": 38, "Ge 4p": 7, "Ge 4s": 4, "Te 5s": 2, "the rest": 8}, "other_spins_edge_below_the_valence_band_top_eV": 0.1, "other_spins_edge_above_the_conduction_band_bottom_eV": 0.32, "top_and_bottom_have_opposite_spins": false}, "ground_state": {"method": "r²SCAN+rVV10", "program": "our DFT code", "energy_above_hull_meV_per_atom": 14, "magnetic_order": "ferromagnetic", "kind_of_order_is_decided_in_this_method": false}, "notes_on_the_results": {"notes": ["Part of Ge 4p lies far down, among the s bands, which pull its lower mark down to −10.7 eV, and can pull its centre too, which comes out at −4.03 eV, so neither is given as a value.", "The highest energy at which Cs 5p holds most of the states is −8.99 eV, and the next band begins 0.20 eV above that.", "The remaining notes are on the crystal's structure and ground state.", "The magnetic order is undecided, since the lowest states are too close to rank with confidence.", "The gap depends on the order: in r²SCAN+rVV10 and on the same k-points, another state, with opposed spins and no net moment, has a gap that is 0.07 eV wider."]}, "run_times": {"this_property": ["Our DFT code, r²SCAN+rVV10 single point with density of states (12 atoms, 84 k-points, 588-point k-mesh for the density of states, spin-polarised): 3.1 min on 16 vCPUs (Intel Xeon)."]}}